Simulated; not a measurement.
{"formula": "Cd4GeSe6", "space_group": "Cc", "property": "band gap under pressure", "method": {"name": "r²SCAN+rVV10, from cells of slightly less and more volume with the shape and atoms relaxed, at 0 K", "program": "dft", "known_error": "In our tests of r²SCAN on nine mostly stiff crystals without moments, the gap's dE/d ln V was on average 1.0 eV from the measured one and its dE/dP 7 meV per GPa, though a soft crystal's error per GPa can be many times that."}, "notes": ["The remaining notes are on the crystal's structure and ground state.", "The gap in r²SCAN+rVV10 is typically 20 to 30% too narrow, by our tests."], "caution": "Some of these results are doubtful; see the notes after them.", "structure": {"cell": {"a": 12.893, "b": 7.439, "c": 12.89, "beta": 109.88}, "sites": [["Cd", "4a", 0, 0.0755, 0], ["Cd", "4a", 0.1323, 0.2993, 0.3418], ["Cd", "4a", 0.3142, 0.3891, 0.6925], ["Cd", "4a", 0.3423, 0.1061, 0.0075], ["Ge", "4a", 0.066, 0.2315, 0.7558], ["Se", "4a", 0.1074, 0.4852, 0.6684], ["Se", "4a", 0.1442, 0.2818, 0.9456], ["Se", "4a", 0.1452, 0.0178, 0.2041], ["Se", "4a", 0.3215, 0.2476, 0.5064], ["Se", "4a", 0.3749, 0.2588, 0.2064], ["Se", "4a", 0.4473, 0.2708, 0.8859]], "relaxed_in": "r²SCAN+rVV10", "starting_structure": "a measured one from the Crystallography Open Database"}, "values": {"gap_slope_with_pressure_meV_per_GPa": 4.5, "gap_slope_with_log_volume_eV": -0.17, "least_direct_gap_slope_with_log_volume_eV": -0.17, "hydrostatic_bulk_modulus_GPa": 37.8}, "ground_state": {"method": "r²SCAN+rVV10", "program": "dft", "energy_above_hull_meV_per_atom": 1, "band_gap_eV": 1.18, "magnetic_order": "none"}, "notes_on_the_results": {"notes": ["With 2% less and more volume (steps of 0.02 in ln V), and the shape and atoms relaxed, the pressure changes by +0.79 and −0.72 GPa, which is a bulk modulus of 37.8 GPa. Each 1% of volume changes a by 0.33%, b by 0.34% and c by 0.33%, and the angles too.", "The r²SCAN+rVV10 gap changes by +4 meV when squeezed and by −3 meV when stretched, so dE/d ln V is −0.17 eV and dE/dP is 4.5 meV per GPa.", "The gap stays direct, so the least direct gap has nearly the same slope.", "A slope of under 1 eV in the volume is within the method's error, so even its sign is unsure."]}, "run_times": {"this_property": ["r²SCAN+rVV10 relaxation in a fixed cell, 7 runs (22 atoms, 64 k-points): from 92 s (3 steps) to 2.8 min (5 steps) on 16 vCPUs (Intel Xeon), summing to 14 min.", "r²SCAN+rVV10 single point with band energies, 3 runs (22 atoms, 18 k-points, bands at 14 k-points): 17 to 21 s each on 16 vCPUs (Intel Xeon), summing to 57 s.", "Together these used 3.9 vCPU-hours."]}}